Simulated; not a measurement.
{"formula": "BaInBi4", "space_group": "F-43m", "property": "relaxed structure and formation energy", "method": {"name": "r²SCAN+rVV10", "program": "dft"}, "notes": ["A learned potential took the relaxation's first steps, and DFT finished it. No distortion of lower symmetry was looked for, except any that an order of spins or orbitals brings, so the crystal may be unstable against one.", "The hull is built from a list of measured and predicted phases of these elements, in the same method. Most of those were relaxed by a learned potential and then loosely by DFT, which in a few left the potential's cell as it was.", "Without spin–orbit coupling, which lowers free atoms of Tl, Pb, Bi and Po, the cohesive energy is too high.", "The states at the Fermi level are averaged over about 0.1 eV.", "The formation energy is relative to bcc Ba, fcc In and rhombohedral Bi.", "Our list of phases has no other structure of this formula, so none was compared."], "structure": {"cell": {"a": 9.39}, "sites": [["Ba", "4a", 0, 0, 0], ["In", "4c", 0.25, 0.25, 0.25], ["Bi", "16e", 0.6237, 0.6237, 0.6237]], "relaxed_in": "r²SCAN+rVV10", "before_relaxation": {"source": "a calculated one from the Alexandria database", "space_group": "F-43m", "cell": {"a": 9.506}, "sites": [["Ba", "4a", 0, 0, 0], ["In", "4c", 0.25, 0.25, 0.25], ["Bi", "16e", 0.6229, 0.6229, 0.6229]]}}, "values": {"formation_energy_eV_per_atom": -0.304, "energy_above_hull_meV_per_atom": 125, "cohesive_energy_eV_per_atom": 2.81, "band_gap_eV": 0.0, "states_at_fermi_level_per_eV_per_atom": 0.41, "unenhanced_sommerfeld_coefficient_mJ_per_K2_per_mol_of_atoms": 0.97, "density_g_per_cm3": 8.73, "volume_Å3_per_atom": 34.5, "magnetic_order": "none", "formation_energy_with_spin_orbit_eV_per_atom": -0.306, "band_gap_with_spin_orbit_eV": 0.0, "states_at_fermi_level_with_spin_orbit_per_eV_per_atom": 0.41, "dimensions_of_bonding": 3, "is_polar": false, "nearest_neighbours_Å": {"Bi–Bi": 3.28, "In–Bi": 3.89, "Ba–Bi": 3.9}, "neighbours": {"Ba": "12 Bi at 3.90 Å and 4 In at 4.07 Å", "In": "12 Bi at 3.89 Å and 4 Ba at 4.07 Å", "Bi": "6 Bi (3 at 3.28 and 3 at 3.36 Å), 3 In at 3.89 Å and 3 Ba at 3.90 Å"}, "lowest_mixture_of_other_formulas": [{"formula": "BaIn2Bi2", "space_group": "P2_1/m", "share_of_atoms": 0.417, "formation_energy_eV_per_atom": -0.538, "structure_is_by_analogy": true}, {"formula": "Bi", "share_of_atoms": 0.333}, {"formula": "BaBi2", "space_group": "P2_1/m", "share_of_atoms": 0.25, "formation_energy_eV_per_atom": -0.817, "structure_is_by_analogy": true}], "energy_above_that_mixture_meV_per_atom": 125}, "notes_on_the_results": {"notes": ["The values with spin–orbit coupling rest on a further run, with no atom moved. All the others leave it out. The coupling's change in the states at the Fermi level is only rough, above all near a band's edge, since its tetrahedra aren't corrected for the bands' curvature.", "Spin–orbit coupling's change in the crystal's energy is from a second pair of runs, with it and without it, on a k-mesh about twice as fine as usual for those. On the usual one, the run without it missed the ground state's energy by 28 meV per atom, and on the finer one by 3. The coupling's change in the formation energy differs by 15 meV per atom between the two meshes, and no finer one was tried. Its other changes are from the first pair.", "No moments survive from a start with parallel spins."], "on_the_method": {"known_error": "On compounds with a large volume per atom in our tests, it missed measured formation enthalpies by 0.06 eV per atom and volumes by 1.7% on average. Its competing phases and elements may have used any of our builds. Put on one zero, their energies agreed within 0.13 meV per atom in nine of ten, but about one magnetic run in fifty ended in another state."}}, "run_times": {"relaxation_and_ground_state": ["The learned potential PET-MAD, first guess at the structure, which DFT may not use (6 atoms): 13 s on 4 vCPUs (AMD EPYC).", "r²SCAN+rVV10 single point, 3 runs (6 atoms): from 5 s (6×6×6 k-mesh, light settings) to 10 s (4×4×4 k-mesh, spin-polarised) on 4 vCPUs (AMD EPYC), summing to 23 s.", "r²SCAN+rVV10 relaxation (6 atoms, 6×6×6 k-mesh, 4 steps): 11 s on 4 vCPUs (AMD EPYC).", "r²SCAN+rVV10 relaxation (6 atoms, 432 k-points, 4 steps): 7 s on 16 vCPUs (AMD EPYC).", "r²SCAN+rVV10 single point with band energies (6 atoms, 6×6×6 k-mesh, bands at 45 k-points): 16 s on 4 vCPUs (AMD EPYC).", "r²SCAN+rVV10 single point with density of states (6 atoms, 5×5×5 k-mesh, 10×10×10 k-mesh for the density of states): 8 s on 4 vCPUs (AMD EPYC).", "r²SCAN+rVV10+SOC single point with density of states (6 atoms, 5×5×5 k-mesh, 10×10×10 k-mesh for the density of states): 15 s on 16 vCPUs (Intel Xeon).", "r²SCAN+rVV10 single point with density of states (6 atoms, 9×9×9 k-mesh): 35 s on 4 vCPUs (Intel Xeon).", "r²SCAN+rVV10+SOC single point with density of states (6 atoms, 9×9×9 k-mesh): 3.2 min on 4 vCPUs (Intel Xeon).", "Together these used 26 vCPU-minutes."]}}